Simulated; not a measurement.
{"material": "amorphous La₁O₁.₀₉N₀.₂₇ on monolayer MoTe₂", "family": "amorphous insulators on monolayer channels", "design": {"channel": "MoTe2", "host": "La", "guest": "La", "share": 0.5, "nitrogen": 0.2}, "what": "one periodic stack of amorphous La₁O₁.₀₉N₀.₂₇ and monolayer MoTe₂, with two interfaces", "formula": "La53Mo12H8N15O61Te24", "method": "A stack is periodic, with one perfect trigonal prismatic sheet of 12 formula units between the two faces of a film of the insulator. The film was melted and quenched alone by the learned potential PET-MAD, with every mass set to 25 u, and four hydrogens on each face, which extra anions balance (two H₂O in an oxide). Restraints kept it within 21 Å, the anions apart, and each hydrogen on an anion near its face. That potential, with D3's dispersion, laid the sheet on the film and set the stack's height. Then r²SCAN+rVV10 relaxed its atoms for up to about eight steps at Γ, and r²SCAN at one other k-point lined up the sheet and the film's middle by the potentials at their atoms. The insulator's edges are medians over 6 cells of the glass alone, which PET-MAD quenched and r²SCAN relaxed. They are from PBE0 with 1/ε∞ of exact exchange, in one snapshot of PET-MAD's zero-point and 300 K vibrations. The sheet is cut from the 2H crystal, as r²SCAN+rVV10 relaxes that. Its edges are the free sheet's in HSE06, each moved as spin–orbit coupling moves r²SCAN's. The code is our DFT code, but for the crystal, the spin–orbit shifts and the glass's ε∞, which are VASP's.", "check_against_measurements": {"summary": "This method failed its check, against 20 barriers for holes by photoemission on MoS₂ and WS₂ of one or more layers. A change of insulator was 1.31 eV off (root mean square), where 0.5 was allowed and predicting no change gives 1.28. The values were 1.0 eV off, and the worst, one each of TiO₂ and ZnO, 2.5 eV. Three changes of channel on silica were 0.95 eV off, against 0.57. Six conduction edges by internal photoemission were from 0.4 eV too low to 1.4 eV too high. These figures are from before hydrogen was tethered to the anions in the melt. The channel's gap, which the barrier for electrons subtracts, is unchecked, as are the density, the permittivity and the bonds.", "properties": {}}, "caveats": ["The barriers rest on the dipoles of the film's faces, which the potential and the assumed amount of hydrogen set, and the standard errors leave that out. The potential feels no long-range field, and nothing keeps a film unpolarised. So a stack's barriers are for the film's middle, between faces whose own can differ by 2 eV. An insulator that is grown on a sheet may meet it quite differently, and its screening of the sheet's gap isn't included.", "A stack has a gap if r²SCAN gives it over 0.3 eV at its one k-point. The others are averaged in, and the mean is unsound if they are the majority.", "By our own rule, a cell is partly crystallised if its cations' strongest Bragg peak is over half a perfect crystal's. Glassy ones have 0.15 to 0.4 of it, and some lie between.", "The hybrid's gaps of these glasses can miss those of real films by about 2 eV either way. Silica's is 9.9 eV against a measured 8.9 (Afanas'ev and Stesmans, 2000).", "The quick quench leaves defects in some films, such as molecules of water, or silicon with under four anions."], "this_stack": {"electron_barrier_ev": null, "hole_barrier_ev": null, "r2scan_gap_at_one_k_point_ev": 0.062}, "mean_of_all_stacks": {"electron_barrier_ev": null, "hole_barrier_ev": null, "percent_with_a_gap": 0.0}, "partly_crystallised": false, "strongest_bragg_peak_of_the_cations": 0.385, "closest_pair_across_without_hydrogen": {"atoms": "Te–O", "angstrom": 3.09}, "hydrogens_on_no_anion": 0, "oxygens_with_two_or_more_hydrogens": 0, "quench_ps": 15.6, "structure_from_learned_potential": {"lattice_angstrom": [[12.271, 0.0, 0.0], [-6.135, 10.627, 0.0], [0.0, 0.0, 27.0]], "sites_fractional": [["Mo", 0.1273, 0.6449, 0.0562], ["Te", 0.8005, 0.317, 0.9905], ["Te", 0.7976, 0.3135, 0.1219], ["Mo", 0.2963, 0.9816, 0.0541], ["Te", 0.9613, 0.6446, 0.9902], ["Te", 0.9655, 0.6496, 0.1246], ["Mo", 0.1331, 0.1509, 0.056], ["Te", 0.7963, 0.813, 0.9896], ["Te", 0.8001, 0.8171, 0.1234], ["Mo", 0.2968, 0.4797, 0.0571], ["Te", 0.9647, 0.1485, 0.9899], ["Te", 0.9658, 0.1474, 0.1233], ["Mo", 0.4668, 0.8169, 0.0556], ["Te", 0.1301, 0.4788, 0.9905], ["Te", 0.1302, 0.4809, 0.123], ["Mo", 0.4594, 0.3147, 0.057], ["Te", 0.1287, 0.9814, 0.9888], ["Te", 0.1311, 0.9807, 0.1207], ["Mo", 0.6336, 0.65, 0.0581], ["Te", 0.2971, 0.3165, 0.9885], ["Te", 0.2963, 0.3146, 0.1247], ["Mo", 0.7981, 0.9815, 0.0562], ["Te", 0.4659, 0.6466, 0.9921], ["Te", 0.4656, 0.6503, 0.1232], ["Mo", 0.6301, 0.1476, 0.0553], ["Te", 0.2962, 0.8117, 0.9887], ["Te", 0.2958, 0.8147, 0.1192], ["Mo", 0.8004, 0.4828, 0.0584], ["Te", 0.4624, 0.1502, 0.9892], ["Te", 0.4614, 0.1468, 0.1204], ["Mo", 0.963, 0.8128, 0.0561], ["Te", 0.6318, 0.4799, 0.9942], ["Te", 0.6299, 0.4808, 0.124], ["Mo", 0.9656, 0.314, 0.057], ["Te", 0.6321, 0.982, 0.9884], ["Te", 0.6328, 0.9834, 0.1221], ["O", 0.6557, 0.123, 0.5369], ["La", 0.8995, 0.314, 0.3503], ["La", 0.8379, 0.8147, 0.4872], ["O", 0.1601, 0.2859, 0.4285], ["O", 0.7195, 0.0322, 0.6212], ["O", 0.4759, 0.6562, 0.7055], ["N", 0.6049, 0.1713, 0.8759], ["La", 0.4078, 0.3006, 0.6253], ["La", 0.3793, 0.8793, 0.3591], ["La", 0.0502, 0.438, 0.7355], ["O", 0.3962, 0.809, 0.6455], ["La", 0.5465, 0.4118, 0.5048], ["La", 0.1786, 0.6437, 0.8503], ["O", 0.2453, 0.5701, 0.7773], ["N", 0.9862, 0.6698, 0.498], ["La", 0.1821, 0.7447, 0.6334], ["O", 0.2386, 0.6256, 0.5698], ["O", 0.8921, 0.9067, 0.5683], ["O", 0.939, 0.5087, 0.6122], ["La", 0.1608, 0.3375, 0.8514], ["La", 0.2087, 0.4994, 0.3974], ["O", 0.183, 0.5653, 0.6716], ["O", 0.9071, 0.6168, 0.751], ["N", 0.8743, 0.8231, 0.4016], ["La", 0.0098, 0.0614, 0.4183], ["La", 0.5902, 0.2632, 0.3821], ["La", 0.4397, 0.6267, 0.2955], ["La", 0.7584, 0.8473, 0.6336], ["O", 0.3379, 0.8278, 0.8211], ["La", 0.5142, 0.9348, 0.5819], ["O", 0.6113, 0.3355, 0.6436], ["O", 0.7807, 0.0963, 0.7957], ["La", 0.8405, 0.6388, 0.829], ["N", 0.2043, 0.8885, 0.3979], ["O", 0.566, 0.7673, 0.5839], ["O", 0.7676, 0.2589, 0.4261], ["O", 0.2135, 0.0979, 0.241], ["La", 0.7053, 0.4608, 0.7196], ["N", 0.8659, 0.138, 0.2909], ["La", 0.0789, 0.4213, 0.6022], ["O", 0.5289, 0.1032, 0.2302], ["La", 0.3384, 0.0607, 0.729], ["La", 0.4387, 0.8929, 0.2313], ["O", 0.8126, 0.3177, 0.7369], ["O", 0.8272, 0.0124, 0.4742], ["La", 0.9459, 0.0418, 0.7912], ["La", 0.0888, 0.1776, 0.6769], ["La", 0.0012, 0.7118, 0.4033], ["O", 0.1304, 0.0068, 0.7626], ["La", 0.8818, 0.107, 0.5546], ["O", 0.2955, 0.3883, 0.6621], ["O", 0.6587, 0.3777, 0.2434], ["O", 0.426, 0.52, 0.3713], ["O", 0.9463, 0.937, 0.2627], ["O", 0.0046, 0.7096, 0.3104], ["La", 0.8769, 0.6316, 0.5759], ["La", 0.3573, 0.7657, 0.7352], ["O", 0.0888, 0.1153, 0.8569], ["O", 0.354, 0.3841, 0.27], ["La", 0.8895, 0.431, 0.4787], ["N", 0.5445, 0.8609, 0.2937], ["O", 0.558, 0.7845, 0.8111], ["O", 0.6375, 0.5517, 0.877], ["La", 0.474, 0.6102, 0.8644], ["N", 0.2874, 0.6656, 0.3409], ["O", 0.4272, 0.277, 0.4356], ["La", 0.803, 0.2944, 0.8226], ["O", 0.2704, 0.9104, 0.5489], ["N", 0.7303, 0.4277, 0.5332], ["O", 0.4175, 0.4693, 0.5553], ["La", 0.1266, 0.6154, 0.2858], ["O", 0.3006, 0.646, 0.2305], ["O", 0.3634, 0.211, 0.5439], ["La", 0.7398, 0.3006, 0.5929], ["O", 0.9706, 0.2831, 0.667], ["O", 0.0146, 0.5091, 0.4034], ["La", 0.1343, 0.9355, 0.3095], ["O", 0.6901, 0.2229, 0.3236], ["N", 0.1216, 0.0527, 0.4851], ["La", 0.7947, 0.5534, 0.2835], ["O", 0.3779, 0.1024, 0.8156], ["La", 0.4492, 0.2382, 0.2456], ["O", 0.0149, 0.4242, 0.8293], ["La", 0.4748, 0.6645, 0.5073], ["O", 0.2799, 0.591, 0.4713], ["La", 0.5452, 0.9707, 0.822], ["O", 0.2757, 0.868, 0.2828], ["O", 0.9268, 0.3194, 0.5405], ["N", 0.2103, 0.8368, 0.7113], ["La", 0.3151, 0.2998, 0.3662], ["O", 0.7151, 0.4156, 0.8079], ["La", 0.3878, 0.6076, 0.629], ["O", 0.66, 0.6858, 0.304], ["La", 0.6542, 0.6248, 0.3871], ["O", 0.8632, 0.8214, 0.7932], ["N", 0.0541, 0.7575, 0.8636], ["O", 0.2757, 0.5492, 0.8892], ["La", 0.758, 0.115, 0.7054], ["O", 0.1142, 0.2828, 0.7588], ["N", 0.6388, 0.6332, 0.4762], ["N", 0.8775, 0.9951, 0.7022], ["O", 0.4579, 0.3078, 0.7369], ["La", 0.6501, 0.0498, 0.4607], ["O", 0.9086, 0.4434, 0.2812], ["La", 0.7403, 0.2291, 0.2457], ["La", 0.1329, 0.9984, 0.5758], ["O", 0.5289, 0.0021, 0.7397], ["La", 0.5038, 0.3262, 0.8264], ["O", 0.1215, 0.1154, 0.3407], ["O", 0.1083, 0.3731, 0.3207], ["O", 0.2461, 0.1103, 0.6525], ["O", 0.7322, 0.4948, 0.3648], ["O", 0.489, 0.0565, 0.4182], ["La", 0.9991, 0.8135, 0.7155], ["La", 0.2164, 0.7295, 0.5025], ["N", 0.0906, 0.2024, 0.5816], ["La", 0.6706, 0.7504, 0.7486], ["N", 0.3647, 0.4078, 0.8321], ["La", 0.1777, 0.9878, 0.845], ["O", 0.4768, 0.8601, 0.4984], ["O", 0.0291, 0.8082, 0.624], ["La", 0.0684, 0.1994, 0.2722], ["O", 0.7609, 0.6815, 0.6754], ["La", 0.3669, 0.4471, 0.7451], ["La", 0.7559, 0.915, 0.3043], ["La", 0.3114, 0.0492, 0.4661], ["O", 0.4161, 0.2051, 0.3276], ["La", 0.2243, 0.2802, 0.5121], ["O", 0.6078, 0.5573, 0.7729], ["H", 0.9382, 0.91, 0.2287], ["H", 0.2797, 0.604, 0.1988], ["H", 0.3272, 0.3874, 0.2366], ["H", 0.1804, 0.0558, 0.2097], ["H", 0.6496, 0.5377, 0.9114], ["H", 0.0353, 0.7626, 0.9004], ["H", 0.5118, 0.1321, 0.8843], ["H", 0.647, 0.187, 0.9098]]}, "structure_after_r2scan": {"lattice_angstrom": [[12.271, 0.0, 0.0], [-6.135, 10.627, 0.0], [0.0, 0.0, 27.0]], "sites_fractional": [["Mo", 0.0963, 0.6191, 0.0535], ["Te", 0.7702, 0.2914, 0.99], ["Te", 0.7641, 0.2854, 0.1198], ["Mo", 0.2657, 0.9539, 0.0526], ["Te", 0.9282, 0.6175, 0.9876], ["Te", 0.9336, 0.6226, 0.1222], ["Mo", 0.0985, 0.1249, 0.054], ["Te", 0.7662, 0.7874, 0.9867], ["Te", 0.768, 0.7892, 0.1221], ["Mo", 0.2659, 0.4558, 0.0537], ["Te", 0.9334, 0.1227, 0.9865], ["Te", 0.9335, 0.1203, 0.1223], ["Mo", 0.4312, 0.7873, 0.0528], ["Te", 0.0979, 0.4522, 0.9872], ["Te", 0.0998, 0.4553, 0.1209], ["Mo", 0.426, 0.284, 0.0548], ["Te", 0.0969, 0.9553, 0.9877], ["Te", 0.0988, 0.9545, 0.1185], ["Mo", 0.6032, 0.6248, 0.0554], ["Te", 0.2645, 0.2895, 0.9866], ["Te", 0.2635, 0.29, 0.1214], ["Mo", 0.7716, 0.9546, 0.0538], ["Te", 0.4358, 0.6212, 0.9881], ["Te", 0.4344, 0.6234, 0.12], ["Mo", 0.5947, 0.1227, 0.0532], ["Te", 0.2632, 0.7854, 0.9858], ["Te", 0.2638, 0.7874, 0.1188], ["Mo", 0.7672, 0.456, 0.0567], ["Te", 0.4286, 0.1217, 0.9865], ["Te", 0.4282, 0.1184, 0.1203], ["Mo", 0.9293, 0.7849, 0.054], ["Te", 0.5982, 0.4512, 0.9918], ["Te", 0.596, 0.4532, 0.1219], ["Mo", 0.9348, 0.2858, 0.0554], ["Te", 0.6014, 0.9562, 0.9875], ["Te", 0.6016, 0.9564, 0.1175], ["O", 0.6678, 0.126, 0.5386], ["La", 0.9149, 0.3133, 0.3507], ["La", 0.8515, 0.8304, 0.4869], ["O", 0.175, 0.294, 0.4259], ["O", 0.7251, 0.0322, 0.6233], ["O", 0.4774, 0.6626, 0.7081], ["N", 0.6045, 0.1846, 0.8766], ["La", 0.4117, 0.3104, 0.6259], ["La", 0.3943, 0.8994, 0.3604], ["La", 0.05, 0.4456, 0.7345], ["O", 0.4053, 0.821, 0.6488], ["La", 0.5633, 0.4173, 0.5085], ["La", 0.1699, 0.6507, 0.8515], ["O", 0.2523, 0.5724, 0.7825], ["N", 0.0099, 0.6733, 0.4954], ["La", 0.1889, 0.7552, 0.6341], ["O", 0.2538, 0.6442, 0.573], ["O", 0.9028, 0.9188, 0.5682], ["O", 0.9534, 0.5192, 0.6109], ["La", 0.1547, 0.3436, 0.8499], ["La", 0.2294, 0.5086, 0.3992], ["O", 0.1913, 0.5762, 0.6747], ["O", 0.9093, 0.6253, 0.7547], ["N", 0.8833, 0.8322, 0.3999], ["La", 0.024, 0.0708, 0.4164], ["La", 0.6094, 0.2703, 0.3852], ["La", 0.4539, 0.6297, 0.2969], ["La", 0.7684, 0.8508, 0.6342], ["O", 0.3251, 0.8378, 0.8215], ["La", 0.5222, 0.937, 0.5828], ["O", 0.6232, 0.3615, 0.6387], ["O", 0.777, 0.1011, 0.7945], ["La", 0.8354, 0.645, 0.8314], ["N", 0.215, 0.897, 0.3941], ["O", 0.5748, 0.7711, 0.5858], ["O", 0.7851, 0.2609, 0.4258], ["O", 0.232, 0.1107, 0.236], ["La", 0.707, 0.4726, 0.7189], ["N", 0.8883, 0.1427, 0.2927], ["La", 0.0918, 0.4318, 0.6015], ["O", 0.5523, 0.1053, 0.2228], ["La", 0.343, 0.0712, 0.7308], ["La", 0.4497, 0.8907, 0.2305], ["O", 0.8109, 0.3262, 0.7348], ["O", 0.8397, 0.0205, 0.4748], ["La", 0.9459, 0.048, 0.7919], ["La", 0.0948, 0.186, 0.6771], ["La", 0.0127, 0.7193, 0.4031], ["O", 0.1321, 0.0099, 0.765], ["La", 0.8919, 0.1154, 0.557], ["O", 0.2985, 0.397, 0.664], ["O", 0.6733, 0.3806, 0.2414], ["O", 0.4404, 0.5255, 0.3737], ["O", 0.9638, 0.9405, 0.2561], ["O", 0.0182, 0.7134, 0.3095], ["La", 0.893, 0.6384, 0.5689], ["La", 0.3592, 0.7693, 0.7372], ["O", 0.089, 0.1216, 0.8585], ["O", 0.3785, 0.386, 0.2721], ["La", 0.9115, 0.4372, 0.4762], ["N", 0.5708, 0.8593, 0.284], ["O", 0.5472, 0.7981, 0.8091], ["O", 0.635, 0.5759, 0.8805], ["La", 0.4622, 0.6188, 0.8601], ["N", 0.3172, 0.6838, 0.3448], ["O", 0.4494, 0.2908, 0.4373], ["La", 0.8, 0.3012, 0.8198], ["O", 0.2817, 0.9178, 0.5497], ["N", 0.7517, 0.4315, 0.5295], ["O", 0.4266, 0.4745, 0.5593], ["La", 0.1368, 0.6091, 0.2941], ["O", 0.3042, 0.6437, 0.2321], ["O", 0.3721, 0.218, 0.544], ["La", 0.7545, 0.3124, 0.5932], ["O", 0.9717, 0.2896, 0.6649], ["O", 0.0354, 0.5187, 0.3961], ["La", 0.148, 0.9416, 0.308], ["O", 0.7002, 0.2235, 0.3232], ["N", 0.1353, 0.0643, 0.4842], ["La", 0.8052, 0.5556, 0.286], ["O", 0.3804, 0.1127, 0.8181], ["La", 0.4662, 0.2294, 0.2492], ["O", 0.0104, 0.4338, 0.8289], ["La", 0.4864, 0.664, 0.5095], ["O", 0.2795, 0.5712, 0.4788], ["La", 0.5375, 0.9847, 0.8214], ["O", 0.3035, 0.896, 0.2826], ["O", 0.9423, 0.328, 0.5401], ["N", 0.2097, 0.8401, 0.7114], ["La", 0.3342, 0.3041, 0.367], ["O", 0.7136, 0.4262, 0.8089], ["La", 0.3948, 0.6172, 0.6308], ["O", 0.6773, 0.679, 0.3051], ["La", 0.6671, 0.6277, 0.39], ["O", 0.8633, 0.829, 0.7972], ["N", 0.049, 0.7598, 0.8722], ["O", 0.266, 0.5576, 0.8942], ["La", 0.7611, 0.1207, 0.7048], ["O", 0.1087, 0.2883, 0.7598], ["N", 0.6568, 0.6392, 0.4808], ["N", 0.8829, 0.0001, 0.7033], ["O", 0.4613, 0.3149, 0.7359], ["La", 0.6623, 0.0537, 0.4626], ["O", 0.9219, 0.4424, 0.2816], ["La", 0.7598, 0.2341, 0.2463], ["La", 0.1406, 0.0079, 0.5774], ["O", 0.523, 0.0169, 0.7406], ["La", 0.5027, 0.3378, 0.8266], ["O", 0.1387, 0.1242, 0.3387], ["O", 0.1326, 0.3934, 0.3181], ["O", 0.25, 0.116, 0.6543], ["O", 0.7492, 0.5015, 0.369], ["O", 0.5003, 0.0661, 0.4227], ["La", 0.9981, 0.8193, 0.7166], ["La", 0.2374, 0.7385, 0.5019], ["N", 0.104, 0.2116, 0.5827], ["La", 0.6722, 0.7611, 0.7511], ["N", 0.3587, 0.4123, 0.8346], ["La", 0.1781, 0.9926, 0.846], ["O", 0.4869, 0.8594, 0.498], ["O", 0.0294, 0.814, 0.6245], ["La", 0.0903, 0.2117, 0.272], ["O", 0.7604, 0.6874, 0.6831], ["La", 0.3668, 0.4565, 0.746], ["La", 0.7792, 0.9119, 0.3011], ["La", 0.326, 0.0616, 0.4702], ["O", 0.433, 0.2026, 0.3306], ["La", 0.2342, 0.2911, 0.5119], ["O", 0.6001, 0.5662, 0.7775], ["H", 0.9683, 0.921, 0.2218], ["H", 0.2778, 0.5923, 0.2027], ["H", 0.352, 0.3868, 0.2385], ["H", 0.1904, 0.06, 0.2073], ["H", 0.6431, 0.5578, 0.9146], ["H", 0.0102, 0.7757, 0.9034], ["H", 0.5105, 0.1456, 0.8832], ["H", 0.6445, 0.2004, 0.9107]]}, "definitions": "The barrier for holes is the channel's valence edge less the insulator's, and that for electrons is the insulator's conduction edge less the channel's. By our own rule, the glass's valence edge passes over one filled level for every 20 anions, which in oxides usually puts it 0.2 to 0.7 eV under the highest, and with nitrogen can put it further. Its conduction edge passes over up to as many empty levels that are spread over fewer than ten atoms.", "notes_on_the_results": {"why_null": "Most of this design's stacks have no gap, so charge can cross their interfaces and pin the line-up. The mean barriers are left null, as are those of each stack with no gap."}, "run_times": ["r²SCAN and HSE06 on the channel in our DFT code, 2 runs (3 to 12 atoms): 17 to 235 s each on 16 vCPUs (AMD EPYC, Intel Xeon).", "melt, quench and vibrations of the glass with PET-MAD, 6 runs (92 atoms): 1,346 to 2,414 s each on 4 vCPUs (AMD EPYC).", "r²SCAN relaxation of the glass in our DFT code, 6 runs (92 atoms): 142 to 926 s each on 16 vCPUs (AMD EPYC, Intel Xeon).", "levels of the glass in our DFT code, once with HSE06 and twice with dielectric-dependent PBE0, 6 runs (92 atoms): 283 to 610 s each on 16 vCPUs (AMD EPYC, Intel Xeon).", "melt and quench of the film with PET-MAD, 16 runs (137 atoms): 1,112 to 4,088 s each on 4 vCPUs (AMD EPYC, Intel Xeon).", "relaxation of the sheet on the film with PET-MAD and D3, 16 runs (173 atoms): 159 to 730 s each on 4 vCPUs (AMD EPYC).", "r²SCAN+rVV10 relaxation of the stack in our DFT code, 16 runs (173 atoms): 170 to 827 s each on 16 vCPUs (AMD EPYC, Intel Xeon)."]}